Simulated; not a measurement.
{"formula": "ZnC6H2O4N2·2H2O", "space_group": "P-1", "property": "band gap under pressure", "method": {"name": "r²SCAN+rVV10, from cells of slightly less and more volume with the shape and atoms relaxed, at 0 K", "program": "dft", "known_error": "In our tests of r²SCAN on nine mostly stiff crystals without moments, the gap's dE/d ln V was on average 1.0 eV from the measured one and its dE/dP 7 meV per GPa, though a soft crystal's error per GPa can be many times that."}, "notes": ["Its molecules, chains or layers are only weakly bound to one another, so the modulus, and any slope per GPa, is rough.", "The remaining notes are on the crystal's structure and ground state.", "The gap in r²SCAN+rVV10 is typically 20 to 30% too narrow, by our tests."], "caution": "Some of these results are doubtful; see the notes after them.", "structure": {"cell": {"a": 4.973, "b": 6.392, "c": 7.007, "alpha": 100.38, "beta": 102.99, "gamma": 112.57}, "sites": [["Zn", "1a", 0, 0, 0], ["C", "2i", 0.0938, 0.8758, 0.3796], ["C", "2i", 0.1058, 0.8575, 0.576], ["C", "2i", 0.2151, 0.7454, 0.247], ["O", "2i", 0.1916, 0.7724, 0.0697], ["O", "2i", 0.3351, 0.6288, 0.3233], ["O", "2i", 0.4365, 0.287, 0.1323], ["N", "2i", 0.0132, 0.9832, 0.695], ["H", "2i", 0.1978, 0.7459, 0.6371], ["H", "2i", 0.4274, 0.436, 0.1912], ["H", "2i", 0.4182, 0.6934, 0.9452]], "relaxed_in": "r²SCAN+rVV10", "starting_structure": "a measured one from the Crystallography Open Database"}, "values": {"gap_slope_with_pressure_meV_per_GPa": -95.4, "gap_slope_with_log_volume_eV": 1.84, "least_direct_gap_slope_with_log_volume_eV": 0.99, "hydrostatic_bulk_modulus_GPa": 19.3}, "ground_state": {"method": "r²SCAN+rVV10", "program": "dft", "energy_above_hull_meV_per_atom": 150, "band_gap_eV": 2.28, "magnetic_order": "none"}, "notes_on_the_results": {"notes": ["With 2% less and more volume (steps of 0.02 in ln V), and the shape and atoms relaxed, the pressure changes by +0.43 and −0.35 GPa, which is a bulk modulus of 19.3 GPa. Each 1% of volume changes a by 0.37%, b by 0.26% and c by 0.05%, and the angles too.", "The r²SCAN+rVV10 gap changes by −38 meV when squeezed and by +36 meV when stretched, so dE/d ln V is 1.84 eV and dE/dP is −95.4 meV per GPa.", "The least direct gap changes by −21 meV when squeezed and by +18 meV when stretched, so its dE/d ln V is 0.99 eV and its dE/dP is −51.2 meV per GPa.", "A slope of under 1 eV in the volume is within the method's error, so even its sign is unsure.", "The remaining notes are on the crystal's structure and ground state.", "Its volume ends 6% smaller than in the measured structure from which it began. The calculation leaves out thermal and zero-point expansion."]}, "run_times": {"this_property": ["r²SCAN+rVV10 relaxation in a fixed cell, 9 runs (21 atoms, 240 k-points): from 10 s (1 step) to 35 s (7 steps) on 16 vCPUs (AMD EPYC), summing to 4.0 min.", "r²SCAN+rVV10 single point with band energies, 3 runs (21 atoms, 60 k-points): from 7 s (bands at 85 k-points) to 10 s (bands at 104 k-points) on 16 vCPUs (AMD EPYC), summing to 26 s.", "Together these used 71 vCPU-minutes."]}}